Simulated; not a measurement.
{"formula": "C9H16O", "space_group": "P3_1", "property": "effective masses", "method": {"name": "r²SCAN+rVV10 without spin–orbit coupling or phonons, as the bare bands' conductivity masses, averaged over each edge's carriers at 300 K", "program": "The DFT code and BoltzTraP2 26.3.1"}, "notes": ["A carrier's mass is the harmonic mean over directions.", "The distance to the next band is the least at one k-point, among the states within 0.1 eV of the edge.", "A density-of-states mass gives the effective density of states at 300 K, and can lie under the conductivity mass where a band isn't parabolic.", "Values are capped at 50 mₑ. A heavier mass is only rough, and the interpolation's noise can make it far too light.", "Coordinates of k are in the reciprocal axes of the conventional cell.", "The remaining notes are on the crystal's structure and ground state.", "In a crystal of molecules, the gap in r²SCAN+rVV10 was typically 35 to 45% narrower than by G₀W₀ in our tests."], "values": {"electron_mass_mₑ": 4.0, "electron_masses_by_direction_mₑ": {"in the ab plane": "over 50", "along c": 1.4}, "electron_density_of_states_mass_mₑ": 6.9, "effective_density_of_conduction_states_at_300_K_per_cm3": 4.6e+20, "conduction_bottom_at": "M", "distance_to_the_next_conduction_band_eV": 0.21, "hole_mass_mₑ": 19, "hole_masses_by_direction_mₑ": {"in the ab plane": 16, "along c": 28}, "hole_density_of_states_mass_mₑ": 12, "effective_density_of_valence_states_at_300_K_per_cm3": 1.1e+21, "valence_top_at": "near k = (0.32, 0.33, 0.2)", "distance_to_the_next_valence_band_eV": 0.0}, "structure": {"cell": {"a": 10.27, "c": 6.343}, "sites": [["C", "3a", 0.0214, 0.4621, -0.0135], ["C", "3a", 0.1204, 0.4801, 0.4175], ["C", "3a", 0.1222, 0.36, 0.2725], ["C", "3a", 0.1384, 0.4149, 0.0457], ["C", "3a", 0.2309, 0.0594, 0.2072], ["C", "3a", 0.2881, 0.1508, 0.8411], ["C", "3a", 0.2984, 0.0456, 0], ["C", "3a", 0.4509, 0.0506, 0.04], ["C", "3a", 0.529, 0.4591, 0.5067], ["H", "3a", 0.0223, 0.2439, 0.658], ["H", "3a", 0.0765, 0.5697, 0.9039], ["H", "3a", 0.1287, 0.3272, 0.9381], ["H", "3a", 0.118, 0.0422, 0.181], ["H", "3a", 0.1199, 0.7988, 0.9752], ["H", "3a", 0.1472, 0.4722, 0.5815], ["H", "3a", 0.187, 0.597, 0.3654], ["H", "3a", 0.1702, 0.1196, 0.8186], ["H", "3a", 0.2523, 0.5101, 0.0252], ["H", "3a", 0.3007, 0.1717, 0.2741], ["H", "3a", 0.3346, 0.1503, 0.6874], ["H", "3a", 0.3475, 0.2665, 0.9002], ["H", "3a", 0.4102, 0.3806, 0.5436], ["H", "3a", 0.4413, 0.0594, 0.541], ["H", "3a", 0.5234, 0.1259, 0.1643], ["H", "3a", 0.6018, 0.3164, 0.5649], ["O", "3a", 0.5965, 0.3726, 0.4426]], "relaxed_in": "r²SCAN+rVV10", "starting_structure": "a measured one from the Crystallography Open Database"}, "ground_state": {"method": "r²SCAN+rVV10", "program": "dft", "energy_above_hull_meV_per_atom": 115, "magnetic_order": "none"}, "notes_on_the_results": {"notes": ["Electrons, whose edge lies at M: 110 mₑ in the ab plane and 1.38 along c, with a harmonic mean of 4.03. Their density-of-states mass, with all bands and valleys, is 6.92 mₑ. At the edge's own wavevector, the next band lies 0.29 eV higher. Among the states within 0.1 eV of the edge, that vertical distance falls to about 0.21 eV.", "The remaining notes are on the crystal's structure and ground state.", "Its volume ends 8% smaller than in the measured structure from which it began. The calculation leaves out thermal and zero-point expansion."], "on_the_method": {"known_error": "We have no test on crystals of molecules or on bands as narrow as its electrons' and holes', whose masses depend strongly on the functional, and whose real carriers often hop as small polarons."}}, "run_times": {"this_property": ["r²SCAN+rVV10 single point with band energies, 5 runs (78 atoms, 24 k-points): from 11 s (bands at 1 k-point) to 1.9 min (bands at 320 k-points) on 16 vCPUs (AMD EPYC), summing to 5.4 min.", "BoltzTraP2, band interpolation and Boltzmann transport (78 atoms, 5 bands, 110 irreducible k-points): 3 s on 4 vCPUs (AMD EPYC).", "Together these used 87 vCPU-minutes."]}}